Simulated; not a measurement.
{"formula": "CsScP2Se3S4", "space_group": "C2", "property": "band gap", "method": {"name": "HSE06, without phonons or spin–orbit coupling, but for the values that name the coupling", "program": "dft", "known_error": "In our tests on 150 semiconductors to which it gave 1 to 4 eV, HSE06 missed the measured gap by 0.3 eV on average, and was up to about 1 eV too narrow in ionic ones."}, "notes": ["HSE06's band edges were sought on its k-mesh, at points where the ground state's bands lie at or near their edges, and where its own levels pointed to a narrower gap. So a place that symmetry doesn't fix is usually taken from those bands, and is only rough.", "Coordinates of k are in the reciprocal axes of the conventional cell."], "values": {"band_gap_eV": 2.69, "gap_type": "indirect, but nearly direct", "valence_top_at": "near k = (0, 0.22, 0)", "conduction_bottom_at": "Γ", "least_direct_gap_eV": 2.71, "least_direct_gap_at": "Γ", "band_gap_with_spin_orbit_eV": 2.68}, "structure": {"cell": {"a": 9.013, "b": 9.909, "c": 6.85, "beta": 97.52}, "sites": [["Cs", "2a", 0, 0, 0], ["Sc", "2b", 0, 0.6242, 0.5], ["P", "4c", 0.1981, 0.2743, 0.5895], ["Se", "2b", 0, 0.1311, 0.5], ["Se", "4c", 0.1602, 0.6501, 0.1974], ["S", "4c", 0.1313, 0.4383, 0.7292], ["S", "4c", 0.1957, 0.8005, 0.6494]], "relaxed_in": "r²SCAN+rVV10", "starting_structure": "a calculated one from the Open Quantum Materials Database"}, "ground_state": {"method": "r²SCAN+rVV10", "program": "dft", "energy_above_hull_meV_per_atom": 1, "band_gap_eV": 1.99, "magnetic_order": "none"}, "notes_on_the_results": {"notes": ["At their nearest, the two edges' k-points lie 0.14 Å⁻¹ apart.", "The gap with spin–orbit coupling is HSE06's, less the 0.01 eV that the coupling takes from the gap in r²SCAN on this structure."]}, "run_times": {"this_property": ["HSE06 single point with band energies (11 atoms, 45 k-points, bands at 6 k-points): 26 s on 16 vCPUs (AMD EPYC).", "r²SCAN single point, 2 runs (11 atoms): 15 s (36 k-points) and 21 s (128 k-points) on 4 vCPUs.", "r²SCAN single point with band energies (11 atoms, 36 k-points, bands at 75 k-points): 10 s on 16 vCPUs (AMD EPYC).", "r²SCAN single point with band energies (11 atoms, 36 k-points, bands at 14 k-points): 15 s on 4 vCPUs (AMD EPYC).", "r²SCAN+SOC single point with band energies (11 atoms, 36 k-points, with a search for the band edges over many further k-points): 32 s on 16 vCPUs (AMD EPYC).", "Together these used 22 vCPU-minutes.", "Of these, the runs added for a study of the band edges with spin–orbit coupling (methods run: r²SCAN, r²SCAN+SOC) used 15 vCPU-minutes.", "A calculation may also rest on runs that weren't added for it."]}}